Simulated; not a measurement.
{"formula": "MgHfZnIn", "space_group": "Pmmm", "property": "Bader charges", "method": {"name": "r²SCAN, with Bader's analysis of the density", "program": "our DFT code", "known_error": "In our tests on over 100 crystals, our DFT code's and VASP's mean charges of an element differed by 0.01 e in the median, and by about 0.3 e at most, in perchlorates, where our DFT code's match a calculation with all the electrons."}, "notes": ["A Bader charge is not an oxidation state: in a salt it's usually smaller, and in an alloy it also counts how the atoms share the space.", "Our own script averages the atoms' charges, and gives any maximum of the density on a bond between two like atoms of a non-metal or metalloid to those atoms.", "Electrons between the atoms, as in an electride, count as an atom's unless the density has a maximum there.", "The values leave out spin–orbit coupling."], "values": {"mean_charges_e": {"Mg": 1.5, "Hf": 0.85, "Zn": -1.05, "In": -1.3}, "mean_basin_volumes_Å3": {"Mg": 6.3, "Hf": 19.5, "Zn": 22.5, "In": 28.4}}, "structure": {"cell": {"a": 4.134, "b": 4.313, "c": 4.303}, "sites": [["Mg", "1a", 0, 0, 0], ["Hf", "1g", 0, 0.5, 0.5], ["Zn", "1f", 0.5, 0.5, 0], ["In", "1d", 0.5, 0, 0.5]], "relaxed_in": "r²SCAN", "starting_structure": "a calculated one from the Alexandria database"}, "ground_state": {"method": "r²SCAN", "program": "our DFT code", "energy_above_hull_meV_per_atom": 30, "magnetic_order": "none"}, "run_times": {"this_property": ["Our DFT code, r²SCAN single point with Bader charges (4 atoms, 2,662 k-points): 35 s on 4 vCPUs (AMD EPYC)."]}}